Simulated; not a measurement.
{"formula": "Co2MnSi", "space_group": "Fm-3m", "property": "dilute substitutional solute", "of": {"solute": "B", "on_the_site_of": "Si"}, "method": {"name": "r²SCAN supercell, relaxed in a fixed cell and corrected for its strain", "program": "dft", "known_error": "In pure non-magnetic metals, plain r²SCAN missed 22 measured heats of solution by 0.13 eV on average and up to 0.5, 32 changes of volume by 0.6 Å³ and up to 3.8, with transition metals' the worst, and 18 bindings with a vacancy by 0.07 eV and up to 0.2, and all three heats at saturation were 0.3 to 0.7 eV too high; no compound was checked; no magnet was checked in this functional."}, "notes": ["One atom of B took the place of one of Si in a ferromagnetic supercell of 64 atoms that repeats every 9.7 Å, and the atoms were relaxed in the fixed cell.", "No site between the atoms was calculated, and B usually prefers one in a metal. Each relaxation kept its starting symmetry, so a lower form with less would have been missed. Zero-point motion and the entropy of vibrations are left out.", "The remaining notes are on the crystal's structure and ground state.", "r²SCAN can give a metal moments that are too large, or that the real one lacks, and can choose the wrong order."], "structure": {"cell": {"a": 5.584}, "sites": [["Co", "8c", 0.25, 0.25, 0.25], ["Mn", "4a", 0, 0, 0], ["Si", "4b", 0.5, 0.5, 0.5]], "relaxed_in": "r²SCAN", "starting_structure": "a calculated one from the Materials Project"}, "values": {"replaces": "Si", "heat_of_solution_from_its_element_eV": 1.06, "chemical_potential_of_the_replaced_atom_for_that_heat_from_its_element_eV": -1.51, "heat_of_solution_at_saturation_eV": 1.74, "change_of_volume_Å3_per_solute_atom": -5.7}, "ground_state": {"method": "r²SCAN", "program": "dft", "energy_above_hull_meV_per_atom": 0, "magnetic_order": "ferromagnetic"}, "notes_on_the_results": {"notes": ["Its heat of solution on Si is 1.06 eV, counted from α-rhombohedral B (space group R-3m). That is for the growth of the host that favours the solute most, with a chemical potential, counted from the element at 0 K, of −1.51 eV for Si, in equilibrium with solid MnCo₂ from our own calculations. At saturation the heat on Si is 1.74 eV, with chemical potentials, counted from the elements at 0 K, of −0.57 eV for B and −1.41 eV for Si, in equilibrium with elemental Co and solid MnCoB from Alexandria. That heat depends on how stable solid MnCoB really is, for which only a predicted structure was used. The higher that is, the less dissolves there. The other elements' sites weren't calculated, and may be cheaper.", "Relaxing moves the nearest atoms: 8 Co by 0.05 Å inwards on average; 6 Mn by 0.01 Å inwards on average. By the cell's stress and the host's bulk modulus, each atom of B would shrink the crystal by 5.7 Å³, or 53% of a mean atom's volume. For the fixed cell's strain, 0.02 eV has been taken off its energy there. The B has next to no moment. It changes the crystal's net moment by −0.99 μB."]}, "run_times": {"this_property": ["Choice of a supercell: 2 s on 16 vCPUs (Intel Xeon).", "r²SCAN single point, 3 runs (4 atoms, 3,456 k-points, spin-polarised): 6 to 8 s each on 4 vCPUs (AMD EPYC), summing to 21 s.", "r²SCAN single point (64 atoms, 6×6×6 k-mesh, spin-polarised): 76 s on 16 vCPUs (AMD EPYC).", "r²SCAN relaxation in a fixed cell, 2 runs (64 atoms, 3×3×3 k-mesh, spin-polarised): 34 s (4 steps) and 37 s (5 steps) on 16 vCPUs (AMD EPYC).", "Together these used 41 vCPU-minutes.", "Its runs, timed or not, include those on the perfect crystal, but not any shared ones behind its elements' energies and its competing phases."]}}